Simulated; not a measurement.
{"formula": "NiRhRuO6", "space_group": "P-31c", "property": "magnetic ordering temperature, exchange couplings and magnons", "method": {"name": "r²SCAN linear response, with a classical Monte Carlo", "program": "The DFT code and UppASD 6.0.2"}, "notes": ["These values belong to the calculated collinear order, which may well not be the real one, and another order would have others.", "The spins are turned slightly, with all the electrons free to relax, and the energy is mapped on E = −Σ J e·e over pairs of unit vectors, so a positive J favours parallel spins.", "The response leaves out the U with which the crystal was relaxed.", "The model leaves out anisotropy, which can hold a collinear order against a small gain.", "The Curie–Weiss temperature is much rougher than an ordering temperature, and can have the wrong sign where couplings compete.", "A coupling's neighbours are the number of such pairs that an atom of its first site has, on average.", "The remaining notes are on the crystal's structure and ground state.", "The ground state leaves out spin–orbit coupling, which is strong on Rh and Ru, and can change or remove the moments, and with them the order and any gap.", "r²SCAN+U can choose the wrong magnetic order, or give one to a crystal that really has none."], "caution": "Some of these results are doubtful; see the notes after them.", "structure": {"cell": {"a": 5.031, "c": 8.61}, "sites": [["Ni", "2b", 0, 0, 0], ["Rh", "2c", "1/3", "2/3", 0.25], ["Ru", "2d", "2/3", "1/3", 0.25], ["O", "12i", 0.0018, 0.3468, 0.6284]], "relaxed_in": "r²SCAN+U (U = 2.4 eV on Ni)", "starting_structure": "a calculated one from the Alexandria database"}, "values": {"neel_temperature_K": null, "mean_field_temperature_K": null, "curie_weiss_temperature_K": -116, "model_keeps_the_order": false, "magnon_bandwidth_meV": null, "mean_spins_with_what_they_induce_μB": {"Ni": 1.72, "Rh": 1.61, "Ru": 2.72}, "chief_couplings": [{"pair": "Rh–Ru", "distance_Å": 2.9, "neighbours": 3, "spins": "parallel", "J_meV": 36.8}, {"pair": "Rh–Ru", "distance_Å": 4.3, "neighbours": 1, "spins": "opposed", "J_meV": -8.6}, {"pair": "Rh–Ru", "distance_Å": 4.3, "neighbours": 1, "spins": "opposed", "J_meV": -5.7}, {"pair": "Rh–Ru", "distance_Å": 5.81, "neighbours": 3, "spins": "parallel", "J_meV": -3.9}, {"pair": "Ni–Rh", "distance_Å": 3.62, "neighbours": 3, "spins": "opposed", "J_meV": -8.8}, {"pair": "Ni–Rh", "distance_Å": 3.62, "neighbours": 3, "spins": "parallel", "J_meV": -1.6}, {"pair": "Ni–Ru", "distance_Å": 3.62, "neighbours": 3, "spins": "opposed", "J_meV": -16.4}, {"pair": "Ni–Ru", "distance_Å": 3.62, "neighbours": 3, "spins": "parallel", "J_meV": -7.3}, {"pair": "Ni–Ni", "distance_Å": 6.62, "neighbours": 6, "spins": "opposed", "J_meV": 5.1}, {"pair": "Ni–Ni", "distance_Å": 6.62, "neighbours": 6, "spins": "opposed", "J_meV": 1.0}]}, "ground_state": {"method": "r²SCAN+U", "program": "dft", "energy_above_hull_meV_per_atom": 97, "magnetic_order": "antiferromagnetic", "kind_of_order_is_decided_in_this_method": false}, "notes_on_the_results": {"notes": ["In this calculation it is an insulator, with a gap of 0.25 eV. That is judged on a k-mesh, between whose points so narrow a gap may close. The moment on O (0.34 μB) counts as induced, and not as a spin. Induced moments are by Hirshfeld's partitioning.", "All of one atom's couplings add up to: Ni +10.2, Rh +142, Ru +142 meV. In such a sum each counts as positive where it favours this order. The model fades them out between 7 and 14 Å, and each sum is of the faded ones, though the chief couplings are given whole. Pairs that the crystal's symmetry relates have different couplings in this order, which no Heisenberg model on a rigid lattice would give. One cause may be that the order strains the cell, so that the pairs' lengths differ from those listed by up to 0.03 Å. The couplings are therefore averaged, and then add up to: Ni −41.2, Rh +118, Ru +115 meV. In the model, parallel spins lie 46 meV per spin above this order, with the structure held.", "Cooled in UppASD, the model ends in a spiral or canted state, 25 meV per spin below this order. That gain is 44.1% of the cooled state's energy. In that state the Ni–Ru pairs at 3.62 Å that are parallel in this order have a mean cosine of −0.84, and the Ni–Ni pairs at 6.62 Å that are opposed in this order have a mean cosine of +1.00. That is for the averaged couplings. With those that were calculated, a small turn lowers this order's energy markedly, so a canted state or another order may lie lower.", "In a classical Monte Carlo (UppASD) the cooled state orders at 274 K, against 450 K in mean field. Since that state isn't the collinear order that was calculated, neither of its temperatures is given as a value. Couplings from small turns may not hold so far from the calculated order, so they suggest only that turning some spins would lower it.", "The response is on a k-mesh of 196 points, with a smearing of 0.05 eV.", "With the same couplings, quantum spins that all had one S would have mean-field and Curie–Weiss temperatures (S + 1)/S times as large as these classical ones. But the model's moments differ in size, and if the real spins do too, no such factor holds.", "For Cr, Mn, Fe and Ni, r²SCAN's couplings are usually too strong (judging by Alaei et al., arXiv:2504.15764). Classical spins order too low, which partly hides that in the temperature.", "The remaining notes are on the crystal's structure and ground state.", "The magnetic order is undecided, since the lowest states are too close to rank with confidence.", "In its magnetic order, a distortion shifts atoms by up to 0.05 Å, which is averaged out in the structure that is given.", "The crystal has moments on Rh and Ru, which have no U, and in our tests on such compounds so narrow a gap in r²SCAN+U was typically a seventh of HSE06's."]}, "run_times": {"this_property": ["r²SCAN single point (18 atoms, 81 k-points, spin-polarised, light settings): 44 s on 4 vCPUs (AMD EPYC).", "r²SCAN single point with exchange couplings (18 atoms, 196 k-points, spin-polarised): 9.6 min on 16 vCPUs (Intel Xeon).", "UppASD, classical Heisenberg Monte Carlo temperature scan with the model's ground state (6 spins and 1,158 couplings per cell, supercells of some thousands of spins): 4.0 min on 2 vCPUs (AMD EPYC).", "Together these used 2.7 vCPU-hours."]}}